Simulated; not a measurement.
{"material": "amorphous SiO₂/largely crystalline HfO₂ with an oxide layer of 75% Cs and 25% Pb", "family": "dipole layers between amorphous silica and largely crystalline hafnia", "design": {"dopant": "Cs", "codopant": "Pb", "share": 25}, "added_cations_1e14_per_cm2": {"Cs": 5.44, "Pb": 1.81}, "method": "Learned potentials made this structure. NEP89 quenched the two films, and PET-MAD relaxed them, and then, with every mass set to 25 u, melted the middle of the stack at 5000 K, held it at 3200 K for 4.5 ps, cooled it to 1400 K in 9 ps and then to 100 K, and relaxed it. r²SCAN at 500 eV (PAW, Γ point, dipole correction) then relaxed it for up to 12 steps, towards 0.12 eV/Å. Atoms tagged 0 stayed where the potentials put them, and those tagged 2 moved as one body. The undoped stacks' and crystalline oxides' values were calculated beforehand in the DFT code, with the same PAW files. A threshold shift is the vacuum step of a blank, which is the same stack with a layer of HfO₂, less this stack's.", "check_against_measurements": "This method missed its check: for six elements, differences between mean shifts were 0.32 V off, where 0.25 was allowed and predicting no change gives 0.44. That supports a large change's direction, and not its size. The other quantities are unchecked. No measured shift was compared for Cs. No measured shift was compared for Pb.", "limits": "There is no silicon channel, gate metal or fixed charge, and the layer was put at the interface by hand. The potentials have no explicit long-range electrostatics. PET-MAD's energies favour large dipoles more than r²SCAN's do, so it probably exaggerates differences between layers. The slab's free faces can set its gap. The melt's height is fixed by an assumed volume for each oxide, which the added thickness mostly repeats.", "note": "This is one small glass. Its step scatters from glass to glass by 0.6 to 1.2 V, depending on the layer, so only the mean of many is a prediction. A state's shares are as the DFT code divides it among the atoms, and another division would give other shares.", "zero_of_the_shifts": "The blank only adds HfO₂ to HfO₂, which should shift nothing, yet its vacuum step lies 0.26 ± 0.05 V from that of the stack with no layer, for an unknown cause. So the zero of these shifts is unsure by about that much, and those from the blank were mostly more negative than the measured ones.", "threshold_shift_of_all_cells_V": {"mean": -2.036, "standard_error": 0.105, "cells": 127, "mean_from_the_stack_with_no_layer": -1.767}, "r2SCAN": {"vacuum_step_hafnia_less_silica_eV": -2.012, "slab_gap_eV": 2.599, "highest_filled_state_shares": {"O": 0.85, "Si": 0.03, "Hf": 0.0, "Cs": 0.01, "Pb": 0.1}, "lowest_empty_state_shares": {"O": 0.42, "Si": 0.0, "Hf": 0.58, "Cs": 0.0, "Pb": 0.0}, "threshold_shift_V": 0.236, "largest_force_left_eV_per_angstrom": 0.069, "dopants": {"Cs": {"effective_coordination_number": 5.96, "oxygen_bond_angstrom": 3.056, "share_of_its_oxygens_on_Si": 0.59, "share_of_its_oxygens_on_Hf": 0.54}, "Pb": {"effective_coordination_number": 2.51, "oxygen_bond_angstrom": 2.202, "share_of_its_oxygens_on_Si": 0.8, "share_of_its_oxygens_on_Hf": 0.2}}, "Si_O_Si_bridges": 43, "oxygens_on_one_Si": 11, "O_O_bonds": 0}, "structure_from_the_learned_potentials": {"cell_angstrom": [10.5, 10.5, 31.0], "elements": "O O Si O Si Si Si O O O O Si O O O O O O O Si O Si O Si O Si Si O O Si O Si O O O O O Si O O Si O Si Si O O Si O O O O Si Si O O O Si O Si O O O O O O O O Si O Si Si O O O O O Hf O O Hf Hf Hf O O Hf O O O O O Hf O O Hf Hf Hf Hf O O O O O Hf O Hf O O O Hf O O O O O O O Hf Hf Hf Hf Hf O Hf Hf O O O O O O Hf O O Hf O O O Hf O O Hf O O O Cs O Cs Pb Cs Cs Cs Pb O O O Cs O", "tags": "1010111001001001011010101001001001000011101110100000010011100111011000101121211111112112222112121211112112212112222211111121211111112111122111111111111111111", "positions_angstrom": [[3.683, 1.389, 10.263], [4.858, 1.587, 7.854], [4.989, 6.842, 9.793], [4.294, 5.002, 6.932], [0.748, 3.774, 11.276], [3.503, 2.56, 11.801], [0.129, 7.925, 16.004], [9.667, 4.363, 6.336], [8.791, 8.791, 8.48], [1.93, 2.715, 11.29], [9.619, 6.216, 8.0], [8.195, 3.984, 6.957], [1.579, 7.581, 12.28], [8.882, 0.385, 5.385], [7.023, 5.058, 6.601], [10.259, 3.263, 10.101], [2.601, 3.229, 6.12], [4.959, 3.257, 11.337], [7.858, 2.278, 10.742], [2.325, 1.642, 6.221], [1.118, 5.336, 10.97], [7.65, 1.052, 6.231], [2.978, 9.353, 13.476], [9.894, 7.629, 8.736], [7.182, 10.458, 11.661], [5.708, 5.776, 7.189], [1.197, 8.036, 6.46], [8.268, 4.638, 14.02], [0.794, 8.129, 8.057], [0.125, 5.529, 6.906], [5.719, 8.029, 10.559], [8.999, 10.402, 8.485], [2.305, 1.253, 7.824], [0.779, 8.358, 14.613], [0.942, 1.291, 5.478], [7.701, 0.554, 7.783], [5.988, 5.991, 8.776], [3.509, 1.893, 8.731], [3.346, 4.053, 12.779], [5.695, 5.446, 13.029], [2.167, 7.942, 13.793], [0.524, 9.231, 5.608], [4.648, 4.752, 12.04], [3.661, 0.191, 14.085], [9.771, 6.374, 12.635], [8.339, 3.732, 8.554], [0.448, 6.694, 11.549], [3.242, 3.494, 8.74], [4.696, 9.592, 7.297], [5.389, 7.23, 6.527], [7.774, 2.646, 6.178], [4.857, 0.524, 6.596], [4.173, 8.086, 7.204], [8.386, 4.75, 11.188], [3.883, 7.493, 8.698], [3.593, 0.827, 5.612], [8.651, 3.527, 10.127], [9.407, 9.004, 16.323], [9.086, 4.873, 12.687], [1.544, 5.079, 7.566], [6.196, 0.616, 5.697], [10.387, 3.843, 12.679], [4.293, 5.804, 10.824], [9.553, 0.916, 12.498], [0.556, 6.672, 5.839], [9.23, 0.314, 9.982], [10.232, 7.502, 10.316], [10.387, 0.167, 5.965], [2.803, 8.039, 6.344], [2.924, 4.26, 7.335], [8.474, 0.878, 11.373], [10.269, 0.291, 7.575], [5.118, 2.755, 22.268], [8.451, 0.954, 22.808], [6.106, 4.497, 23.791], [6.936, 10.214, 16.798], [1.831, 6.243, 24.768], [5.031, 6.275, 22.295], [3.115, 0.962, 21.06], [1.723, 6.045, 20.925], [9.069, 4.667, 20.837], [2.655, 1.067, 17.791], [0.519, 4.242, 21.226], [8.516, 7.982, 22.773], [9.516, 0.995, 24.546], [6.586, 1.097, 19.872], [7.545, 9.701, 21.188], [6.104, 0.996, 23.799], [8.302, 2.744, 24.893], [3.161, 7.995, 24.73], [6.994, 6.249, 23.173], [3.122, 4.49, 21.044], [1.025, 8.151, 17.368], [1.831, 9.74, 24.772], [3.96, 7.947, 22.826], [6.995, 2.746, 23.174], [1.862, 2.707, 20.863], [8.3, 6.239, 24.888], [0.378, 1.283, 21.06], [7.608, 6.196, 21.104], [9.018, 0.467, 18.77], [0.832, 0.758, 17.079], [9.518, 4.495, 24.533], [1.854, 10.132, 19.125], [7.602, 8.436, 17.25], [3.157, 0.993, 24.719], [0.08, 2.737, 23.83], [9.2, 4.76, 18.843], [6.994, 9.747, 23.176], [8.463, 4.564, 22.862], [2.603, 6.217, 22.925], [8.3, 9.741, 24.899], [0.079, 6.242, 23.832], [0.078, 9.741, 23.841], [6.104, 7.997, 23.8], [0.791, 4.49, 25.606], [4.104, 4.5, 22.892], [4.075, 1.041, 22.884], [5.631, 9.987, 19.888], [8.638, 0.966, 20.622], [5.19, 0.499, 16.413], [10.211, 6.578, 20.608], [9.516, 7.995, 24.542], [10.391, 6.232, 18.294], [3.159, 4.497, 24.718], [10.194, 9.309, 20.53], [2.236, 2.593, 18.944], [2.574, 8.0, 21.121], [4.403, 10.225, 18.22], [4.409, 2.142, 17.088], [0.031, 9.845, 18.182], [5.052, 9.7, 21.984], [0.791, 0.995, 25.615], [8.555, 7.972, 20.595], [10.188, 6.373, 16.266], [8.051, 2.882, 21.084], [1.722, 5.883, 18.965], [1.83, 2.742, 24.766], [0.79, 7.989, 25.613], [6.692, 8.442, 19.156], [1.54, 9.958, 21.073], [2.656, 2.715, 22.914], [9.122, 7.822, 18.597], [2.626, 9.79, 22.933], [9.106, 1.478, 15.104], [3.439, 1.382, 12.987], [1.814, 4.22, 15.141], [6.381, 5.002, 15.048], [5.548, 3.789, 19.186], [3.823, 7.247, 17.317], [7.123, 8.158, 13.213], [5.765, 10.198, 10.058], [3.149, 0.358, 15.666], [5.253, 0.101, 14.427], [6.773, 7.109, 16.17], [1.374, 10.24, 10.942], [2.949, 6.86, 14.602]]}, "structure_after_r2SCAN": {"cell_angstrom": [10.5, 10.5, 31.0], "elements": "O O Si O Si Si Si O O O O Si O O O O O O O Si O Si O Si O Si Si O O Si O Si O O O O O Si O O Si O Si Si O O Si O O O O Si Si O O O Si O Si O O O O O O O O Si O Si Si O O O O O Hf O O Hf Hf Hf O O Hf O O O O O Hf O O Hf Hf Hf Hf O O O O O Hf O Hf O O O Hf O O O O O O O Hf Hf Hf Hf Hf O Hf Hf O O O O O O Hf O O Hf O O O Hf O O Hf O O O Cs O Cs Pb Cs Cs Cs Pb O O O Cs O", "tags": "1010111001001001011010101001001001000011101110100000010011100111011000101121211111112112222112121211112112212112222211111121211111112111122111111111111111111", "positions_angstrom": [[3.699, 1.371, 10.245], [4.858, 1.587, 7.854], [4.978, 6.83, 9.778], [4.294, 5.002, 6.932], [0.795, 3.739, 11.189], [3.581, 2.54, 11.695], [0.306, 8.082, 15.596], [9.667, 4.363, 6.336], [8.791, 8.791, 8.48], [1.991, 2.712, 11.248], [9.619, 6.216, 8.0], [8.195, 3.984, 6.957], [1.813, 7.53, 12.017], [8.882, 0.385, 5.385], [7.023, 5.058, 6.601], [10.286, 3.185, 10.056], [2.601, 3.229, 6.12], [5.008, 3.268, 11.191], [7.872, 2.355, 10.802], [2.325, 1.642, 6.221], [1.159, 5.285, 10.822], [7.65, 1.052, 6.231], [3.313, 9.266, 13.189], [9.894, 7.629, 8.736], [7.096, 10.495, 11.554], [5.708, 5.776, 7.189], [1.197, 8.036, 6.46], [8.354, 4.708, 13.934], [0.794, 8.129, 8.057], [0.125, 5.529, 6.906], [5.727, 7.986, 10.57], [8.999, 10.402, 8.485], [2.305, 1.253, 7.824], [1.022, 8.51, 14.241], [0.942, 1.291, 5.478], [7.701, 0.554, 7.783], [5.988, 5.991, 8.776], [3.509, 1.893, 8.731], [3.455, 4.007, 12.732], [5.8, 5.446, 12.843], [2.401, 7.925, 13.51], [0.524, 9.231, 5.608], [4.694, 4.734, 11.929], [3.906, 0.124, 13.831], [10.005, 6.362, 12.619], [8.339, 3.732, 8.554], [0.588, 6.666, 11.432], [3.242, 3.494, 8.74], [4.696, 9.592, 7.297], [5.389, 7.23, 6.527], [7.774, 2.646, 6.178], [4.857, 0.524, 6.596], [4.173, 8.086, 7.204], [8.534, 4.822, 11.128], [3.883, 7.493, 8.698], [3.593, 0.827, 5.612], [8.694, 3.538, 10.11], [9.586, 9.164, 15.909], [9.224, 4.909, 12.63], [1.544, 5.079, 7.566], [6.196, 0.616, 5.697], [10.468, 3.817, 12.616], [4.236, 5.79, 10.767], [9.452, 0.846, 12.518], [0.556, 6.672, 5.839], [9.198, 0.351, 9.976], [10.239, 7.502, 10.312], [10.387, 0.167, 5.965], [2.803, 8.039, 6.344], [2.924, 4.26, 7.335], [8.41, 0.897, 11.355], [10.269, 0.291, 7.575], [5.35, 2.961, 21.83], [8.68, 1.157, 22.38], [6.336, 4.703, 23.352], [7.142, 10.358, 16.565], [2.061, 6.45, 24.329], [5.26, 6.48, 21.861], [3.333, 1.162, 20.627], [1.945, 6.231, 20.485], [9.308, 4.872, 20.413], [2.89, 1.217, 17.393], [0.751, 4.436, 20.813], [8.744, 8.183, 22.342], [9.746, 1.201, 24.106], [6.846, 1.313, 19.465], [7.789, 9.911, 20.764], [6.335, 1.203, 23.359], [8.532, 2.951, 24.453], [3.391, 8.201, 24.29], [7.224, 6.456, 22.734], [3.356, 4.687, 20.606], [1.189, 8.301, 16.973], [2.062, 9.947, 24.332], [4.175, 8.15, 22.381], [7.225, 2.952, 22.734], [2.092, 2.903, 20.426], [8.53, 6.445, 24.449], [0.616, 1.48, 20.651], [7.833, 6.389, 20.679], [9.3, 0.736, 18.348], [1.079, 0.928, 16.627], [9.748, 4.701, 24.094], [2.058, 10.294, 18.694], [7.803, 8.55, 16.864], [3.387, 1.199, 24.28], [0.31, 2.943, 23.39], [9.439, 4.916, 18.427], [7.225, 9.953, 22.737], [8.695, 4.777, 22.435], [2.832, 6.421, 22.49], [8.53, 9.947, 24.459], [0.309, 6.449, 23.393], [0.309, 9.947, 23.402], [6.334, 8.203, 23.36], [1.022, 4.696, 25.166], [4.332, 4.705, 22.453], [4.3, 1.251, 22.444], [5.91, 10.187, 19.483], [8.877, 1.175, 20.195], [5.438, 0.653, 16.061], [10.44, 6.767, 20.19], [9.747, 8.201, 24.102], [10.608, 6.407, 17.867], [3.389, 4.703, 24.278], [10.407, 9.508, 20.107], [2.422, 2.77, 18.511], [2.805, 8.192, 20.683], [4.642, 10.453, 17.907], [4.586, 2.31, 16.63], [0.249, 10.05, 17.731], [5.288, 9.913, 21.556], [1.021, 1.201, 25.176], [8.776, 8.168, 20.166], [10.335, 6.54, 15.859], [8.293, 3.091, 20.686], [1.941, 6.048, 18.535], [2.06, 2.948, 24.327], [1.02, 8.196, 25.174], [6.938, 8.59, 18.802], [1.758, 10.152, 20.637], [2.892, 2.921, 22.483], [9.325, 7.976, 18.187], [2.852, 9.989, 22.499], [9.2, 1.833, 14.996], [3.539, 1.357, 12.863], [1.981, 4.238, 15.054], [6.419, 5.097, 14.858], [5.776, 4.009, 18.739], [4.004, 7.536, 16.988], [7.466, 8.13, 12.917], [5.704, 10.127, 9.983], [3.434, 0.222, 15.434], [5.506, 0.141, 14.124], [6.908, 7.224, 15.851], [1.298, 10.304, 11.0], [3.079, 6.831, 14.397]]}, "run_times": ["melt and quench of 2 cells with the learned potential PET-MAD, 64 runs (157 atoms): 2,016 to 4,639 s each on 4 vCPUs (AMD EPYC, Intel Xeon).", "r²SCAN relaxation, 127 runs (157 atoms): 111 to 1,214 s each on 16 vCPUs (AMD EPYC, Intel Xeon).", "HSE06 single point, 4 runs (157 atoms): 427 to 659 s each on 16 vCPUs (AMD EPYC)."]}